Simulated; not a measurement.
{"series": "A free film of a compound in the phase monoclinic (P2₁/c) with (111) faces, 6 layers of cations thick, at its crystal's own lattice, bare, doped with 1 × (2 Gd for the host's cation and 1 O vacancy) in the cell", "what_changes": "the compound", "about": "These values are gathered from the members' own records, and the series may have further members that aren't given here. A pair of members is compared in the methods that have both. The methods disagree on it if two put it in opposite orders, each by more than any stated margin, and it's otherwise too close to tell if one is within that margin. Signs are counted likewise. A percentage is null where the mean size is within the margin. Agreement between methods doesn't show that they're right.", "quantities": [{"quantity": "the segregation energy from the middle to the top layer, in eV for each atom of the first-named dopant", "methods_and_checks": ["Single points, in VASP unless another code is named, on r²SCAN+rVV10 structures that the learned potential PET-MAD searched, at 0 K with static nuclei. One-shot HSE06 is HSE06's energy and levels on r²SCAN+rVV10's orbitals, without self-consistency. Each member is in the lowest form that was found to keep its phase and its dopants' depth, and their sites in those needn't be alike. r²SCAN+rVV10's segregation energies, against 4 estimated from annealed surfaces (Y in ZrO2 and Al2O3, Ca in MgO and Mg in Al2O3): 143% off on average (our mark is 50%), and 3 are too large in size; 4 of 4 have the right sign. This missed our marks. Their trends across dopants, and the solution energies, are unchecked. A search with twice the effort, from another seed, found a lower form, by over 0.05 eV a cell, in 3 of 35 of the dopants' depths that keep their phase. The largest gain was 1.05 eV a cell, or 70% of their mean solution energy."], "members": [{"member": "HfO2", "r²SCAN+rVV10": -1.192, "r²SCAN": -1.149, "PBEsol": -1.042, "LDA": -1.077, "one-shot HSE06": -1.08}, {"member": "ZrO2", "r²SCAN+rVV10": -0.971, "r²SCAN": -0.942, "PBEsol": -0.88, "LDA": -0.908, "one-shot HSE06": -0.922}, {"member": "Hf0.5Zr0.5O2", "r²SCAN+rVV10": -1.116, "r²SCAN": -1.075, "PBEsol": -0.993, "LDA": -1.026, "one-shot HSE06": -1.027}], "agreement": {"margin": 0.03, "all methods": {"on_each_member's_sign": {"agree": 3, "disagree": 0}, "on_each_pair's_order": {"agree": 3, "disagree": 0}}, "r²SCAN against r²SCAN+rVV10": {"on_each_member's_sign": {"agree": 3, "disagree": 0}, "on_each_pair's_order": {"agree": 3, "disagree": 0}, "mean_difference": 0.0377, "mean_absolute_difference_as_percent_of_the_mean_size": 3.4, "mean_absolute_difference_in_changes_between_members_as_percent_of_their_mean_size": 6.3}, "PBEsol against r²SCAN+rVV10": {"on_each_member's_sign": {"agree": 3, "disagree": 0}, "on_each_pair's_order": {"agree": 3, "disagree": 0}, "mean_difference": 0.121, "mean_absolute_difference_as_percent_of_the_mean_size": 11.1, "mean_absolute_difference_in_changes_between_members_as_percent_of_their_mean_size": 26.7}, "LDA against r²SCAN+rVV10": {"on_each_member's_sign": {"agree": 3, "disagree": 0}, "on_each_pair's_order": {"agree": 3, "disagree": 0}, "mean_difference": 0.0893, "mean_absolute_difference_as_percent_of_the_mean_size": 8.2, "mean_absolute_difference_in_changes_between_members_as_percent_of_their_mean_size": 23.5}, "one-shot HSE06 against r²SCAN+rVV10": {"on_each_member's_sign": {"agree": 3, "disagree": 0}, "on_each_pair's_order": {"agree": 3, "disagree": 0}, "mean_difference": 0.0833, "mean_absolute_difference_as_percent_of_the_mean_size": 7.6, "mean_absolute_difference_in_changes_between_members_as_percent_of_their_mean_size": 28.5}}}, {"quantity": "the segregation energy from the middle to the second layer, in eV for each atom of the first-named dopant", "methods_and_checks": ["Single points, in VASP unless another code is named, on r²SCAN+rVV10 structures that the learned potential PET-MAD searched, at 0 K with static nuclei. One-shot HSE06 is HSE06's energy and levels on r²SCAN+rVV10's orbitals, without self-consistency. Each member is in the lowest form that was found to keep its phase and its dopants' depth, and their sites in those needn't be alike. r²SCAN+rVV10's segregation energies, against 4 estimated from annealed surfaces (Y in ZrO2 and Al2O3, Ca in MgO and Mg in Al2O3): 143% off on average (our mark is 50%), and 3 are too large in size; 4 of 4 have the right sign. This missed our marks. Their trends across dopants, and the solution energies, are unchecked. A search with twice the effort, from another seed, found a lower form, by over 0.05 eV a cell, in 3 of 35 of the dopants' depths that keep their phase. The largest gain was 1.05 eV a cell, or 70% of their mean solution energy."], "members": [{"member": "HfO2", "r²SCAN+rVV10": -0.608, "r²SCAN": -0.61, "PBEsol": -0.578, "LDA": -0.593, "one-shot HSE06": -0.619}, {"member": "ZrO2", "r²SCAN+rVV10": -0.586, "r²SCAN": -0.584, "PBEsol": -0.556, "LDA": -0.562, "one-shot HSE06": -0.59}, {"member": "Hf0.5Zr0.5O2", "r²SCAN+rVV10": -0.631, "r²SCAN": -0.627, "PBEsol": -0.584, "LDA": -0.594, "one-shot HSE06": -0.619}], "agreement": {"margin": 0.03, "all methods": {"on_each_member's_sign": {"agree": 3, "disagree": 0}, "on_each_pair's_order": {"agree": 0, "disagree": 0, "too_close_to_tell": 3}}, "r²SCAN against r²SCAN+rVV10": {"on_each_member's_sign": {"agree": 3, "disagree": 0}, "on_each_pair's_order": {"agree": 1, "disagree": 0, "too_close_to_tell": 2}, "mean_difference": 0.00133, "mean_absolute_difference_as_percent_of_the_mean_size": 0.4, "mean_absolute_difference_in_changes_between_members_as_percent_of_their_mean_size": 13.3}, "PBEsol against r²SCAN+rVV10": {"on_each_member's_sign": {"agree": 3, "disagree": 0}, "on_each_pair's_order": {"agree": 0, "disagree": 0, "too_close_to_tell": 3}, "mean_difference": 0.0357, "mean_absolute_difference_as_percent_of_the_mean_size": 5.9, "mean_absolute_difference_in_changes_between_members_as_percent_of_their_mean_size": 37.8}, "LDA against r²SCAN+rVV10": {"on_each_member's_sign": {"agree": 3, "disagree": 0}, "on_each_pair's_order": {"agree": 1, "disagree": 0, "too_close_to_tell": 2}, "mean_difference": 0.0253, "mean_absolute_difference_as_percent_of_the_mean_size": 4.2, "mean_absolute_difference_in_changes_between_members_as_percent_of_their_mean_size": 48.9}, "one-shot HSE06 against r²SCAN+rVV10": {"on_each_member's_sign": {"agree": 3, "disagree": 0}, "on_each_pair's_order": {"agree": 0, "disagree": 0, "too_close_to_tell": 3}, "mean_difference": -0.001, "mean_absolute_difference_as_percent_of_the_mean_size": 1.5, "mean_absolute_difference_in_changes_between_members_as_percent_of_their_mean_size": 51.1}}}, {"quantity": "the segregation energy from the second to the top layer, in eV for each atom of the first-named dopant", "methods_and_checks": ["Single points, in VASP unless another code is named, on r²SCAN+rVV10 structures that the learned potential PET-MAD searched, at 0 K with static nuclei. One-shot HSE06 is HSE06's energy and levels on r²SCAN+rVV10's orbitals, without self-consistency. Each member is in the lowest form that was found to keep its phase and its dopants' depth, and their sites in those needn't be alike. r²SCAN+rVV10's segregation energies, against 4 estimated from annealed surfaces (Y in ZrO2 and Al2O3, Ca in MgO and Mg in Al2O3): 143% off on average (our mark is 50%), and 3 are too large in size; 4 of 4 have the right sign. This missed our marks. Their trends across dopants, and the solution energies, are unchecked. A search with twice the effort, from another seed, found a lower form, by over 0.05 eV a cell, in 3 of 35 of the dopants' depths that keep their phase. The largest gain was 1.05 eV a cell, or 70% of their mean solution energy."], "members": [{"member": "HfO2", "r²SCAN+rVV10": -0.584, "r²SCAN": -0.539, "PBEsol": -0.465, "LDA": -0.484, "one-shot HSE06": -0.461}, {"member": "ZrO2", "r²SCAN+rVV10": -0.386, "r²SCAN": -0.358, "PBEsol": -0.324, "LDA": -0.347, "one-shot HSE06": -0.332}, {"member": "Hf0.5Zr0.5O2", "r²SCAN+rVV10": -0.485, "r²SCAN": -0.448, "PBEsol": -0.409, "LDA": -0.432, "one-shot HSE06": -0.408}], "agreement": {"margin": 0.03, "all methods": {"on_each_member's_sign": {"agree": 3, "disagree": 0}, "on_each_pair's_order": {"agree": 3, "disagree": 0}}, "r²SCAN against r²SCAN+rVV10": {"on_each_member's_sign": {"agree": 3, "disagree": 0}, "on_each_pair's_order": {"agree": 3, "disagree": 0}, "mean_difference": 0.0367, "mean_absolute_difference_as_percent_of_the_mean_size": 7.6, "mean_absolute_difference_in_changes_between_members_as_percent_of_their_mean_size": 8.6}, "PBEsol against r²SCAN+rVV10": {"on_each_member's_sign": {"agree": 3, "disagree": 0}, "on_each_pair's_order": {"agree": 3, "disagree": 0}, "mean_difference": 0.0857, "mean_absolute_difference_as_percent_of_the_mean_size": 17.7, "mean_absolute_difference_in_changes_between_members_as_percent_of_their_mean_size": 28.8}, "LDA against r²SCAN+rVV10": {"on_each_member's_sign": {"agree": 3, "disagree": 0}, "on_each_pair's_order": {"agree": 3, "disagree": 0}, "mean_difference": 0.064, "mean_absolute_difference_as_percent_of_the_mean_size": 13.2, "mean_absolute_difference_in_changes_between_members_as_percent_of_their_mean_size": 30.8}, "one-shot HSE06 against r²SCAN+rVV10": {"on_each_member's_sign": {"agree": 3, "disagree": 0}, "on_each_pair's_order": {"agree": 3, "disagree": 0}, "mean_difference": 0.0847, "mean_absolute_difference_as_percent_of_the_mean_size": 17.5, "mean_absolute_difference_in_changes_between_members_as_percent_of_their_mean_size": 34.8}}}, {"quantity": "the solution energy in the middle, against the dopants' and the host's own compounds, in eV for each atom of the first-named dopant", "methods_and_checks": ["Single points, in VASP unless another code is named, on r²SCAN+rVV10 structures that the learned potential PET-MAD searched, at 0 K with static nuclei. One-shot HSE06 is HSE06's energy and levels on r²SCAN+rVV10's orbitals, without self-consistency. Each member is in the lowest form that was found to keep its phase and its dopants' depth, and their sites in those needn't be alike. r²SCAN+rVV10's segregation energies, against 4 estimated from annealed surfaces (Y in ZrO2 and Al2O3, Ca in MgO and Mg in Al2O3): 143% off on average (our mark is 50%), and 3 are too large in size; 4 of 4 have the right sign. This missed our marks. Their trends across dopants, and the solution energies, are unchecked. A search with twice the effort, from another seed, found a lower form, by over 0.05 eV a cell, in 3 of 35 of the dopants' depths that keep their phase. The largest gain was 1.05 eV a cell, or 70% of their mean solution energy."], "members": [{"member": "HfO2", "r²SCAN+rVV10": 0.756, "r²SCAN": 0.741, "PBEsol": 0.693, "LDA": 0.697, "one-shot HSE06": 0.702}, {"member": "ZrO2", "r²SCAN+rVV10": 0.647, "r²SCAN": 0.637, "PBEsol": 0.608, "LDA": 0.622, "one-shot HSE06": 0.624}, {"member": "Hf0.5Zr0.5O2", "r²SCAN+rVV10": 0.68, "r²SCAN": 0.671, "PBEsol": 0.632, "LDA": 0.635, "one-shot HSE06": 0.648}], "agreement": {"margin": 0.03, "all methods": {"on_each_member's_sign": {"agree": 3, "disagree": 0}, "on_each_pair's_order": {"agree": 2, "disagree": 0, "too_close_to_tell": 1}}, "r²SCAN against r²SCAN+rVV10": {"on_each_member's_sign": {"agree": 3, "disagree": 0}, "on_each_pair's_order": {"agree": 3, "disagree": 0}, "mean_difference": -0.0113, "mean_absolute_difference_as_percent_of_the_mean_size": 1.6, "mean_absolute_difference_in_changes_between_members_as_percent_of_their_mean_size": 5.5}, "PBEsol against r²SCAN+rVV10": {"on_each_member's_sign": {"agree": 3, "disagree": 0}, "on_each_pair's_order": {"agree": 2, "disagree": 0, "too_close_to_tell": 1}, "mean_difference": -0.05, "mean_absolute_difference_as_percent_of_the_mean_size": 7.2, "mean_absolute_difference_in_changes_between_members_as_percent_of_their_mean_size": 22.0}, "LDA against r²SCAN+rVV10": {"on_each_member's_sign": {"agree": 3, "disagree": 0}, "on_each_pair's_order": {"agree": 2, "disagree": 0, "too_close_to_tell": 1}, "mean_difference": -0.043, "mean_absolute_difference_as_percent_of_the_mean_size": 6.2, "mean_absolute_difference_in_changes_between_members_as_percent_of_their_mean_size": 31.2}, "one-shot HSE06 against r²SCAN+rVV10": {"on_each_member's_sign": {"agree": 3, "disagree": 0}, "on_each_pair's_order": {"agree": 2, "disagree": 0, "too_close_to_tell": 1}, "mean_difference": -0.0363, "mean_absolute_difference_as_percent_of_the_mean_size": 5.2, "mean_absolute_difference_in_changes_between_members_as_percent_of_their_mean_size": 28.4}}}, {"quantity": "the solution energy in the top layer, against the dopants' and the host's own compounds, in eV for each atom of the first-named dopant", "methods_and_checks": ["Single points, in VASP unless another code is named, on r²SCAN+rVV10 structures that the learned potential PET-MAD searched, at 0 K with static nuclei. One-shot HSE06 is HSE06's energy and levels on r²SCAN+rVV10's orbitals, without self-consistency. Each member is in the lowest form that was found to keep its phase and its dopants' depth, and their sites in those needn't be alike. r²SCAN+rVV10's segregation energies, against 4 estimated from annealed surfaces (Y in ZrO2 and Al2O3, Ca in MgO and Mg in Al2O3): 143% off on average (our mark is 50%), and 3 are too large in size; 4 of 4 have the right sign. This missed our marks. Their trends across dopants, and the solution energies, are unchecked. A search with twice the effort, from another seed, found a lower form, by over 0.05 eV a cell, in 3 of 35 of the dopants' depths that keep their phase. The largest gain was 1.05 eV a cell, or 70% of their mean solution energy."], "members": [{"member": "HfO2", "r²SCAN+rVV10": -0.436, "r²SCAN": -0.407, "PBEsol": -0.35, "LDA": -0.38, "one-shot HSE06": -0.378}, {"member": "ZrO2", "r²SCAN+rVV10": -0.325, "r²SCAN": -0.305, "PBEsol": -0.272, "LDA": -0.286, "one-shot HSE06": -0.297}, {"member": "Hf0.5Zr0.5O2", "r²SCAN+rVV10": -0.436, "r²SCAN": -0.403, "PBEsol": -0.362, "LDA": -0.391, "one-shot HSE06": -0.379}], "agreement": {"margin": 0.03, "all methods": {"on_each_member's_sign": {"agree": 3, "disagree": 0}, "on_each_pair's_order": {"agree": 2, "disagree": 0, "too_close_to_tell": 1}}, "r²SCAN against r²SCAN+rVV10": {"on_each_member's_sign": {"agree": 3, "disagree": 0}, "on_each_pair's_order": {"agree": 2, "disagree": 0, "too_close_to_tell": 1}, "mean_difference": 0.0273, "mean_absolute_difference_as_percent_of_the_mean_size": 6.9, "mean_absolute_difference_in_changes_between_members_as_percent_of_their_mean_size": 11.7}, "PBEsol against r²SCAN+rVV10": {"on_each_member's_sign": {"agree": 3, "disagree": 0}, "on_each_pair's_order": {"agree": 2, "disagree": 0, "too_close_to_tell": 1}, "mean_difference": 0.071, "mean_absolute_difference_as_percent_of_the_mean_size": 17.8, "mean_absolute_difference_in_changes_between_members_as_percent_of_their_mean_size": 29.7}, "LDA against r²SCAN+rVV10": {"on_each_member's_sign": {"agree": 3, "disagree": 0}, "on_each_pair's_order": {"agree": 2, "disagree": 0, "too_close_to_tell": 1}, "mean_difference": 0.0467, "mean_absolute_difference_as_percent_of_the_mean_size": 11.7, "mean_absolute_difference_in_changes_between_members_as_percent_of_their_mean_size": 15.3}, "one-shot HSE06 against r²SCAN+rVV10": {"on_each_member's_sign": {"agree": 3, "disagree": 0}, "on_each_pair's_order": {"agree": 2, "disagree": 0, "too_close_to_tell": 1}, "mean_difference": 0.0477, "mean_absolute_difference_as_percent_of_the_mean_size": 11.9, "mean_absolute_difference_in_changes_between_members_as_percent_of_their_mean_size": 27.0}}}, {"quantity": "the change in the top's vacuum level over the bottom's, with the dopants in the top layer, in eV", "methods_and_checks": ["Single points, in VASP unless another code is named, on r²SCAN+rVV10 structures that the learned potential PET-MAD searched, at 0 K with static nuclei. One-shot HSE06 is HSE06's energy and levels on r²SCAN+rVV10's orbitals, without self-consistency. Each member is in the lowest form that was found to keep its phase and its dopants' depth, and their sites in those needn't be alike. It hasn't been checked against measurements. A search with twice the effort, from another seed, found a lower form, by over 0.05 eV a cell, in 3 of 35 of the dopants' depths that keep their phase. The largest gain was 1.05 eV a cell, or 70% of their mean solution energy. A doped film often has several nearly tied forms, and which is lowest can change the vacuum's step by 1 eV, or as much as its whole size."], "members": [{"member": "HfO2", "r²SCAN+rVV10": -0.32, "r²SCAN": -0.32, "PBEsol": -0.31, "LDA": -0.33}, {"member": "ZrO2", "r²SCAN+rVV10": -0.28, "r²SCAN": -0.28, "PBEsol": -0.28, "LDA": -0.28}, {"member": "Hf0.5Zr0.5O2", "r²SCAN+rVV10": -0.34, "r²SCAN": -0.34, "PBEsol": -0.34, "LDA": -0.34}], "agreement": {"margin": 0.05, "all methods": {"on_each_member's_sign": {"agree": 3, "disagree": 0}, "on_each_pair's_order": {"agree": 1, "disagree": 0, "too_close_to_tell": 2}}, "r²SCAN against r²SCAN+rVV10": {"on_each_member's_sign": {"agree": 3, "disagree": 0}, "on_each_pair's_order": {"agree": 1, "disagree": 0, "too_close_to_tell": 2}, "mean_difference": 0.0, "mean_absolute_difference_as_percent_of_the_mean_size": 0.0, "mean_absolute_difference_in_changes_between_members_as_percent_of_their_mean_size": null}, "PBEsol against r²SCAN+rVV10": {"on_each_member's_sign": {"agree": 3, "disagree": 0}, "on_each_pair's_order": {"agree": 1, "disagree": 0, "too_close_to_tell": 2}, "mean_difference": 0.00333, "mean_absolute_difference_as_percent_of_the_mean_size": 1.1, "mean_absolute_difference_in_changes_between_members_as_percent_of_their_mean_size": null}, "LDA against r²SCAN+rVV10": {"on_each_member's_sign": {"agree": 3, "disagree": 0}, "on_each_pair's_order": {"agree": 1, "disagree": 0, "too_close_to_tell": 2}, "mean_difference": -0.00333, "mean_absolute_difference_as_percent_of_the_mean_size": 1.1, "mean_absolute_difference_in_changes_between_members_as_percent_of_their_mean_size": null}}}]}